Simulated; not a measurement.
{"series": "Ions by the loss of H from SiHClₙ, in the gas", "what_changes": "the number of Cl ligands, n", "about": "These values are gathered from the members' own records, and the series may have further members that aren't given here. A pair of members is compared in the methods that have both. The methods disagree on it if two put it in opposite orders, each by more than any stated margin, and it's otherwise too close to tell if one is within that margin. Signs are counted likewise. A percentage is null where the mean size is within the margin. Agreement between methods doesn't show that they're right.", "quantities": [{"quantity": "the threshold at 0 K of dissociative attachment, with the electron on what is lost, in eV", "methods_and_checks": ["A threshold is the least energy that an electron has to bring for the parts at rest, with no barrier or resonance calculated, and a negative one means that the step gives out energy. Single points in PySCF, in a triple-zeta basis with diffuse functions (quadruple zeta for CCSD(T)), on ωB97X-D3(BJ) structures, with a shared spin–orbit shift and, unless the value is vertical, zero-point energy. A member may never have been made. Each ion has the lowest form that any start reached. Other isomers weren't searched for, and may lie lower. Thresholds of attachment aren't checked against measurements."], "members": [{"member": "e⁻ + SiH → Si + H⁻", "ωB97M-V": 2.33, "PBE0-D3(BJ)": 2.39, "r²SCAN-D4": 2.32, "B2GP-PLYP-D3(BJ)": 2.48, "CCSD(T)": 2.33}, {"member": "e⁻ + SiHCl → SiCl + H⁻", "ωB97M-V": 2.38, "PBE0-D3(BJ)": 2.36, "r²SCAN-D4": 2.28, "B2GP-PLYP-D3(BJ)": 2.5, "CCSD(T)": 2.38}, {"member": "e⁻ + SiHCl2 → SiCl2 + H⁻", "ωB97M-V": 1.08, "PBE0-D3(BJ)": 1.48, "r²SCAN-D4": 1.53, "B2GP-PLYP-D3(BJ)": 1.48, "CCSD(T)": 1.26}, {"member": "e⁻ + SiHCl3 → SiCl3 + H⁻", "ωB97M-V": 3.16, "PBE0-D3(BJ)": 3.1, "r²SCAN-D4": 3.0, "B2GP-PLYP-D3(BJ)": 3.3, "CCSD(T)": 3.22}], "agreement": {"margin": 0.05, "all methods": {"on_each_member's_sign": {"agree": 4, "disagree": 0}, "on_each_pair's_order": {"agree": 5, "disagree": 0, "too_close_to_tell": 1}}, "PBE0-D3(BJ) against ωB97M-V": {"on_each_member's_sign": {"agree": 4, "disagree": 0}, "on_each_pair's_order": {"agree": 5, "disagree": 0, "too_close_to_tell": 1}, "mean_difference": 0.095, "mean_absolute_difference_as_percent_of_the_mean_size": 6.0, "mean_absolute_difference_in_changes_between_members_as_percent_of_their_mean_size": 23.2}, "r²SCAN-D4 against ωB97M-V": {"on_each_member's_sign": {"agree": 4, "disagree": 0}, "on_each_pair's_order": {"agree": 5, "disagree": 0, "too_close_to_tell": 1}, "mean_difference": 0.045, "mean_absolute_difference_as_percent_of_the_mean_size": 8.0, "mean_absolute_difference_in_changes_between_members_as_percent_of_their_mean_size": 30.5}, "B2GP-PLYP-D3(BJ) against ωB97M-V": {"on_each_member's_sign": {"agree": 4, "disagree": 0}, "on_each_pair's_order": {"agree": 5, "disagree": 0, "too_close_to_tell": 1}, "mean_difference": 0.202, "mean_absolute_difference_as_percent_of_the_mean_size": 9.1, "mean_absolute_difference_in_changes_between_members_as_percent_of_their_mean_size": 13.5}, "CCSD(T) against ωB97M-V": {"on_each_member's_sign": {"agree": 4, "disagree": 0}, "on_each_pair's_order": {"agree": 5, "disagree": 0, "too_close_to_tell": 1}, "mean_difference": 0.06, "mean_absolute_difference_as_percent_of_the_mean_size": 2.7, "mean_absolute_difference_in_changes_between_members_as_percent_of_their_mean_size": 9.5}}}, {"quantity": "the threshold at 0 K of dissociative ionisation, in eV", "methods_and_checks": ["A threshold is the least energy that an electron has to bring for the parts at rest, with no barrier or resonance calculated, and a negative one means that the step gives out energy. Single points in PySCF, in a triple-zeta basis with diffuse functions (quadruple zeta for CCSD(T)), on ωB97X-D3(BJ) structures, with a shared spin–orbit shift and, unless the value is vertical, zero-point energy. A member may never have been made. Each ion has the lowest form that any start reached. Other isomers weren't searched for, and may lie lower. The check that follows covers only the members that are marked as within it. On 16 measured thresholds of dissociative ionisation (of halomethanes, three hydrides and three carbonyls), ωB97M-V is off by a mean of 0.25 eV (2.1%), which passes the limit of 3% that was set beforehand, as do its trends."], "members": [{"member": "e⁻ + SiH → Si⁺ + H + 2 e⁻", "ωB97M-V": 10.99, "PBE0-D3(BJ)": 11.17, "r²SCAN-D4": 11.3, "B2GP-PLYP-D3(BJ)": 10.99, "CCSD(T)": 11.16}, {"member": "e⁻ + SiHCl → SiCl⁺ + H + 2 e⁻", "ωB97M-V": 10.26, "PBE0-D3(BJ)": 10.39, "r²SCAN-D4": 10.44, "B2GP-PLYP-D3(BJ)": 10.28, "CCSD(T)": 10.4}, {"member": "e⁻ + SiHCl2 → SiCl2⁺ + H + 2 e⁻", "ωB97M-V": 11.47, "PBE0-D3(BJ)": 11.52, "r²SCAN-D4": 11.54, "B2GP-PLYP-D3(BJ)": 11.49, "CCSD(T)": 11.61}, {"member": "e⁻ + SiHCl3 → SiCl3⁺ + H + 2 e⁻", "ωB97M-V": 11.68, "PBE0-D3(BJ)": 11.64, "r²SCAN-D4": 11.65, "B2GP-PLYP-D3(BJ)": 11.64, "CCSD(T)": 11.77}], "agreement": {"margin": 0.05, "all methods": {"on_each_member's_sign": {"agree": 4, "disagree": 0}, "on_each_pair's_order": {"agree": 6, "disagree": 0}}, "PBE0-D3(BJ) against ωB97M-V": {"on_each_member's_sign": {"agree": 4, "disagree": 0}, "on_each_pair's_order": {"agree": 6, "disagree": 0}, "mean_difference": 0.08, "mean_absolute_difference_as_percent_of_the_mean_size": 0.9, "mean_absolute_difference_in_changes_between_members_as_percent_of_their_mean_size": 15.6}, "r²SCAN-D4 against ωB97M-V": {"on_each_member's_sign": {"agree": 4, "disagree": 0}, "on_each_pair's_order": {"agree": 6, "disagree": 0}, "mean_difference": 0.132, "mean_absolute_difference_as_percent_of_the_mean_size": 1.3, "mean_absolute_difference_in_changes_between_members_as_percent_of_their_mean_size": 23.8}, "B2GP-PLYP-D3(BJ) against ωB97M-V": {"on_each_member's_sign": {"agree": 4, "disagree": 0}, "on_each_pair's_order": {"agree": 6, "disagree": 0}, "mean_difference": 0.0, "mean_absolute_difference_as_percent_of_the_mean_size": 0.2, "mean_absolute_difference_in_changes_between_members_as_percent_of_their_mean_size": 4.2}, "CCSD(T) against ωB97M-V": {"on_each_member's_sign": {"agree": 4, "disagree": 0}, "on_each_pair's_order": {"agree": 6, "disagree": 0}, "mean_difference": 0.135, "mean_absolute_difference_as_percent_of_the_mean_size": 1.2, "mean_absolute_difference_in_changes_between_members_as_percent_of_their_mean_size": 5.1}}}, {"quantity": "the threshold at 0 K of dissociative attachment, with the electron on what remains, in eV", "methods_and_checks": ["A threshold is the least energy that an electron has to bring for the parts at rest, with no barrier or resonance calculated, and a negative one means that the step gives out energy. Single points in PySCF, in a triple-zeta basis with diffuse functions (quadruple zeta for CCSD(T)), on ωB97X-D3(BJ) structures, with a shared spin–orbit shift and, unless the value is vertical, zero-point energy. A member may never have been made. Each ion has the lowest form that any start reached. Other isomers weren't searched for, and may lie lower. Thresholds of attachment aren't checked against measurements."], "members": [{"member": "e⁻ + SiH → Si⁻ + H", "ωB97M-V": 1.82, "PBE0-D3(BJ)": 1.53, "r²SCAN-D4": 1.48, "B2GP-PLYP-D3(BJ)": 1.73, "CCSD(T)": 1.64}, {"member": "e⁻ + SiHCl → SiCl⁻ + H", "ωB97M-V": 2.03, "PBE0-D3(BJ)": 1.64, "r²SCAN-D4": 1.59, "B2GP-PLYP-D3(BJ)": 1.84, "CCSD(T)": 1.88}, {"member": "e⁻ + SiHCl2 → SiCl2⁻ + H", "ωB97M-V": 0.77, "PBE0-D3(BJ)": 0.76, "r²SCAN-D4": 0.87, "B2GP-PLYP-D3(BJ)": 0.82, "CCSD(T)": 0.82}, {"member": "e⁻ + SiHCl3 → SiCl3⁻ + H", "ωB97M-V": 0.9, "PBE0-D3(BJ)": 0.89, "r²SCAN-D4": 0.99, "B2GP-PLYP-D3(BJ)": 0.96, "CCSD(T)": 1.02}], "agreement": {"margin": 0.05, "all methods": {"on_each_member's_sign": {"agree": 4, "disagree": 0}, "on_each_pair's_order": {"agree": 6, "disagree": 0}}, "PBE0-D3(BJ) against ωB97M-V": {"on_each_member's_sign": {"agree": 4, "disagree": 0}, "on_each_pair's_order": {"agree": 6, "disagree": 0}, "mean_difference": -0.175, "mean_absolute_difference_as_percent_of_the_mean_size": 12.7, "mean_absolute_difference_in_changes_between_members_as_percent_of_their_mean_size": 30.2}, "r²SCAN-D4 against ωB97M-V": {"on_each_member's_sign": {"agree": 4, "disagree": 0}, "on_each_pair's_order": {"agree": 6, "disagree": 0}, "mean_difference": -0.147, "mean_absolute_difference_as_percent_of_the_mean_size": 17.6, "mean_absolute_difference_in_changes_between_members_as_percent_of_their_mean_size": 43.6}, "B2GP-PLYP-D3(BJ) against ωB97M-V": {"on_each_member's_sign": {"agree": 4, "disagree": 0}, "on_each_pair's_order": {"agree": 6, "disagree": 0}, "mean_difference": -0.0425, "mean_absolute_difference_as_percent_of_the_mean_size": 7.1, "mean_absolute_difference_in_changes_between_members_as_percent_of_their_mean_size": 18.9}, "CCSD(T) against ωB97M-V": {"on_each_member's_sign": {"agree": 4, "disagree": 0}, "on_each_pair's_order": {"agree": 6, "disagree": 0}, "mean_difference": -0.04, "mean_absolute_difference_as_percent_of_the_mean_size": 9.1, "mean_absolute_difference_in_changes_between_members_as_percent_of_their_mean_size": 23.4}}}]}